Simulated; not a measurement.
{"formula": "Tl2Te2Se3", "space_group": "C2/m", "property": "orbital make-up of the electronic states", "method": {"name": "r²SCAN+rVV10, with Löwdin's projections of the states", "program": "our DFT code", "known_error": "In our tests on 61 crystals, our DFT code and VASP agreed within 0.05 eV on a centre and 1 point on a share nine times in ten, but another choice of orbitals often changes a share by 10 to 60% of itself, and typically moves a centre by 0.1 eV, or by 0.3 for an early metal's d and 0.7 for a metal's p."}, "notes": ["Our DFT code projects the states on free atoms' orbitals, made orthogonal by Löwdin's method, and our own script averages over energy, so counts and shares are approximate.", "A shell's centre is the mean energy of the middle 80% of its filled states, over all its element's atoms, and its marks are the means around their 10% and 90% points. Its count includes its share of the bonds, so a formally empty shell has one too.", "Energies are from the Fermi level, and states are counted down to −17 eV. A shell may have gaps between its marks, so its centre is a mean and needn't be a level. Weight in a distant band can pull a mark far out, and the centre too.", "Densities of states are of both spins, and are converged to about 5%, except beside narrow peaks and in dips. Those at the Fermi level are averaged over about 0.1 eV, so beside a steep edge they take in its tail.", "The rest of the states lies in shells that aren't named, such as most elements' outer s, or in no orbital, as between the atoms.", "These states are calculated without spin–orbit coupling, which would split Se 4p, Te 5p and Tl 6p."], "values": {"filled_shells": {"Tl 6s": {"electrons_per_atom": 1.9, "centre_eV": -4.94, "lower_mark_eV": -6.3, "upper_mark_eV": -1.5}, "Tl 6p": {"electrons_per_atom": 1.0, "centre_eV": null, "lower_mark_eV": null, "upper_mark_eV": -1.0}, "Te 5s": {"electrons_per_atom": 1.9, "centre_eV": -11.28, "lower_mark_eV": -14.3, "upper_mark_eV": -6.3}, "Te 5p": {"electrons_per_atom": 3.8, "centre_eV": -3.12, "lower_mark_eV": -7.5, "upper_mark_eV": -0.6}, "Se 4p": {"electrons_per_atom": 4.3, "centre_eV": -2.85, "lower_mark_eV": -6.3, "upper_mark_eV": -1.0}}, "states_at_the_fermi_level_per_eV_per_atom": 0.3, "mean_states_per_eV_per_atom_in_ranges_from_the_fermi_level": {"−1.5 to 0 eV": 0.55, "−0.3 to 0 eV": 0.34, "0 to 0.3 eV": 0.3, "0 to 1.5 eV": 0.22}, "shares_at_the_fermi_level_percent": {"Te 5p": 46, "Se 4p": 37, "Tl 6p": 6, "Tl 6s": 4, "Te 5s": 2, "the rest": 5}, "states_at_the_fermi_level_per_eV_per_atom_of_its_element": {"Tl 6s": 0.04, "Tl 6p": 0.064, "Te 5s": 0.019, "Te 5p": 0.48, "Se 4p": 0.26}}, "structure": {"cell": {"a": 13.952, "b": 4.843, "c": 6.403, "beta": 91.16}, "sites": [["Tl", "4i", 0.3946, 0, 0.2195], ["Te", "4i", 0.1357, 0, 0.3286], ["Se", "2a", 0, 0, 0], ["Se", "4i", 0.2965, 0, 0.7631]], "relaxed_in": "r²SCAN+rVV10", "starting_structure": "a calculated one from the Alexandria database"}, "ground_state": {"method": "r²SCAN+rVV10", "program": "our DFT code", "energy_above_hull_meV_per_atom": 73, "magnetic_order": "none"}, "notes_on_the_results": {"notes": ["Part of Tl 6p lies far down, among the s bands, which pull its lower mark down to −13.9 eV, and can pull its centre too, which comes out at −4.43 eV, so neither is given as a value.", "Within 1.5 eV of the Fermi level the density of states, per eV and atom and averaged over about 0.1 eV, is highest (0.84) at the lower end of that range. Within 1.5 eV of the Fermi level it is lowest (0.14) at +1.05 eV."]}, "run_times": {"this_property": ["Our DFT code, r²SCAN+rVV10 single point with density of states (7 atoms, 384 k-points, 1,960-point k-mesh for the density of states): 55 s on 16 vCPUs (Intel Xeon)."]}}